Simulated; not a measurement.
{"formula": "LiMgInCl6", "space_group": "P-31c", "property": "refractive index and optical absorption", "method": {"name": "r²SCAN by independent particles, moved to HSE06's gap, without excitons, local fields, phonons or spin–orbit coupling", "program": "dft", "known_error": "In our tests on 54 crystals with direct gaps over 1.2 eV, it missed the refractive index measured below the gap by 3% on average, while Abbe numbers were about a quarter too high, and absorption near the edge was often only half the measured."}, "notes": ["The onsets rest on HSE06's gap, which is too narrow in such halides, and leave out excitons, which lower a real edge and so take back part of that error. In our tests on five, that gap lay from 1.5 eV under the measured edge of absorption to 0.3 above it.", "The remaining notes are on the crystal's structure and ground state.", "The gap of a halide in r²SCAN is typically 25 to 35% too narrow, by our tests."], "values": {"refractive_index_at_long_wavelengths": 1.77, "electronic_permittivity": 3.13, "refractive_index_at_589_nm": 1.8, "refractive_index_at_589_nm_by_polarisation": {"across c": 1.8, "along c": 1.78}, "birefringence_at_long_wavelengths": 0.018, "birefringence_at_589_nm": 0.02, "abbe_number": 39, "onset_of_direct_absorption_at_1_per_μm_eV": 5.07, "onset_above_band_gap_eV": 0.05, "onset_of_direct_absorption_at_10_per_μm_eV": 5.33, "direct_absorption_at_589_nm_per_μm": 0, "efficiency_of_an_ideal_solar_cell_0.5_μm_thick_by_direct_absorption_percent": 0.0}, "structure": {"cell": {"a": 6.357, "c": 11.705}, "sites": [["Li", "2b", 0, 0, 0], ["Mg", "2c", "1/3", "2/3", 0.25], ["In", "2d", "2/3", "1/3", 0.25], ["Cl", "12i", 0.0032, 0.3477, 0.1289]], "relaxed_in": "r²SCAN", "starting_structure": "a calculated one from the Alexandria database"}, "ground_state": {"method": "r²SCAN", "program": "dft", "energy_above_hull_meV_per_atom": 16, "magnetic_order": "none"}, "notes_on_the_results": {"notes": ["Every transition is moved up by 0.78 eV, which makes the least direct gap 5.02 eV, as in HSE06. That is also its band gap.", "The transition across r²SCAN's least direct gap, at Γ, is allowed: its Kane energy 2|p|²/m is 1.05 eV, as a mean over polarisations (0.00 across c and 3.2 along c).", "Some polarisation reaches 1 per μm at 5.03 eV, and at 5.23 eV all of them do, a spread of 0.21 eV. By axis, it is first reached at 5.23 eV across c and 5.03 eV along c.", "Up to 12 eV, the mean ε₂, smoothed by 0.1 eV, has peaks of 1.6 at 6.7 eV, 2.3 at 8.2 eV and 5.8 at 9.6 eV."]}, "run_times": {"this_property": ["HSE06 single point with band energies (18 atoms, 18 k-points, bands at 4 k-points): 24 s on 16 vCPUs (Intel Xeon).", "r²SCAN single point with independent-particle optics (18 atoms, 48 k-points, 145 bands, k·p interpolation between the k-points): 68 s on 4 vCPUs (Intel Xeon).", "r²SCAN single point with independent-particle optics (18 atoms, 48 k-points, 1 k-point for the optics, 40 empty bands): 22 s on 4 vCPUs (Intel Xeon).", "Together these used 12 vCPU-minutes."]}}